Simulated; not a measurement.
{"formula": "NaIF4", "space_group": "I4/mcm", "property": "effective masses", "method": {"name": "r²SCAN without spin–orbit coupling or phonons, as the bare bands' conductivity masses, averaged over each edge's carriers at 300 K", "program": "The DFT code and BoltzTraP2 26.3.1", "known_error": "We have no test on bands as narrow as its holes', whose masses depend strongly on the functional, and whose real carriers often hop as small polarons, while in our tests the electrons' masses of 12 semiconductors were 8% off HSE06's."}, "notes": ["A carrier's mass is the harmonic mean over directions.", "The distance to the next band is the least at one k-point, among the states within 0.1 eV of the edge.", "Spin–orbit coupling on its heavy atoms can change the masses markedly.", "Spin–orbit coupling splits a degenerate valence top, and can make the holes' density-of-states mass lighter.", "Coordinates of k are in the reciprocal axes of the conventional cell.", "The remaining notes are on the crystal's structure and ground state.", "The gap of a halide in r²SCAN is typically 25 to 35% too narrow, by our tests.", "With spin–orbit coupling a gap in r²SCAN is usually too narrow, so it needn't be nearer the real one than the gap without."], "values": {"electron_mass_mₑ": 1.3, "electron_masses_by_direction_mₑ": {"in the ab plane": 1.4, "along c": 1.1}, "electron_density_of_states_mass_mₑ": 1.2, "effective_density_of_conduction_states_at_300_K_per_cm3": 3.3e+19, "conduction_bottom_at": "zone-boundary point k = (0, 0, 1)", "distance_to_the_next_conduction_band_eV": 0.11, "hole_mass_mₑ": 22, "hole_masses_by_direction_mₑ": {"in the ab plane": 23, "along c": 21}, "hole_density_of_states_mass_mₑ": 26, "effective_density_of_valence_states_at_300_K_per_cm3": 3.3e+21, "valence_top_at": "zone-boundary point k = (0, 0, 1)", "distance_to_the_next_valence_band_eV": 0.0}, "structure": {"cell": {"a": 5.896, "c": 10.838}, "sites": [["Na", "4a", 0, 0, 0.25], ["I", "4d", 0, 0.5, 0], ["F", "16l", 0.168, 0.668, 0.1379]], "relaxed_in": "r²SCAN", "starting_structure": "a calculated one, made by putting other elements into a structure from the Materials Project or the Crystallography Open Database and relaxing it with the learned potential PET-OMat"}, "ground_state": {"method": "r²SCAN", "program": "dft", "energy_above_hull_meV_per_atom": 36, "magnetic_order": "none"}, "notes_on_the_results": {"notes": ["Two bands meet at the valence top, to within 5 meV."]}, "run_times": {"this_property": ["r²SCAN single point with band energies (12 atoms, 75 k-points, bands at 38 k-points): 14 s on 4 vCPUs (Intel Xeon).", "r²SCAN single point with band energies, 4 runs (12 atoms, 75 k-points): from 6 s (bands at 160 k-points) to 17 s (bands at 184 k-points) on 16 vCPUs, summing to 51 s.", "BoltzTraP2, band interpolation and Boltzmann transport (12 atoms, 5 bands, 350 irreducible k-points): 5 s on 4 vCPUs (AMD EPYC).", "Together these used 15 vCPU-minutes."]}}